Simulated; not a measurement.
{"formula": "Pd2RhS2", "space_group": "Ibam", "property": "electric field gradients and quadrupole couplings", "method": {"name": "r²SCAN", "program": "dft", "known_error": "In our tests on 74 crystals, 83 quadrupole couplings of various elements lay typically 10% from the measured ones, and within 25% four times in five, though small ones can be far off."}, "notes": ["The gradients are for atoms at rest. Vzz is the tensor's principal value of largest size. A coupling is the size of eQVzz/h, for the isotope's tabulated quadrupole moment Q (Stone, IAEA, INDC(NDS)-0833, 2021)."], "caution": "Some of these results are doubtful; see the notes after them.", "structure": {"cell": {"a": 5.904, "b": 10.013, "c": 5.241}, "sites": [["Pd", "8j", 0.1116, 0.3792, 0], ["Rh", "4a", 0, 0, 0.25], ["S", "8j", 0.22, 0.1431, 0]], "relaxed_in": "r²SCAN", "starting_structure": "a calculated one from the Alexandria database"}, "values": {"sites": {"Pd": {"Vzz_1e21_V_per_m2": null}, "Rh": {"Vzz_1e21_V_per_m2": 4.5, "asymmetry": 0.57}, "S": {"Vzz_1e21_V_per_m2": -4.8, "asymmetry": 0.46, "Vzz_axis": "at 52° to its shortest bond (to Pd)", "isotope": "33S", "quadrupole_coupling_size_MHz": 8.06, "highest_NQR_line_MHz": 4.17}}}, "ground_state": {"method": "r²SCAN", "program": "dft", "energy_above_hull_meV_per_atom": 120, "magnetic_order": "none"}, "notes_on_the_results": {"notes": ["In 10²¹ V/m², Vzz comes out as −5.17 (asymmetry 0.40) at Pd. That isn't given as a value, since it's what is left of large parts that cancel, on which our codes have disagreed.", "By Löwdin's projections, S's p orbital along the axis of Vzz holds 1.54 electrons, and the two across it 1.41 each on average. These counts move charge from anions to cations, so they compare only between sites with like neighbours, and to about 0.03 electron. In our tests an imbalance of under 0.2 electron followed the gradient poorly.", "At Rh, a coarser mesh of k-points may change the gradient by up to a quarter, or by 0.04 × 10²¹ V/m² where it is small."]}, "run_times": {"this_property": ["r²SCAN single point with electric field gradients, 2 runs (10 atoms): 6 s (1,152 k-points) and 10 s (2,560 k-points) on 16 vCPUs (AMD EPYC).", "r²SCAN single point (10 atoms, 600 k-points): 39 s on 4 vCPUs (Intel Xeon).", "Together these used 6.9 vCPU-minutes."]}}